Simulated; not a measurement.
{"material": "amorphous Fe₈₃B₁₇", "nominal_atomic_percent": {"B": 17.0, "Fe": 83.0}, "how_its_cells_were_made": "The learned potential PET-OMat-S 1.0 cooled 4 melts of about 100 atoms (starting temperature 2400 to 2600 K) at 67 to 71 K/ps, with its pressure corrected to DFT's, to 45% of their starting temperature, and then to 300 K in a few ps. VASP, in r²SCAN at one k-point, with collinear spin from a ferromagnetic start, then relaxed each glass's atoms and volume at 0 K. So fast a quench leaves more disorder than a real glass has, and the composition may really crystallise or unmix.", "cell": "Number 4 of 4. One cell's values scatter about the glass's.", "atoms_in_the_cell": {"B": 16, "Fe": 81}, "structure": {"method": "A learned potential's quench, relaxed in r²SCAN by VASP.", "cubic_cell_side_angstrom": 10.173, "positions_angstrom": {"B": [[2.5, 9.63, 4.63], [3.57, 6.45, 1.29], [7.03, 9.02, 1.32], [8.31, 6.97, 6.36], [3.57, 6.26, 8.11], [4.88, 3.01, 1.64], [8.75, 6.62, 9.66], [9.77, 0.31, 4.12], [6.41, 1.19, 9.13], [5.33, 3.77, 3.12], [0.0, 4.34, 2.04], [4.01, 9.29, 0.69], [0.2, 2.76, 9.44], [5.43, 4.36, 6.54], [1.7, 3.82, 9.0], [0.51, 9.34, 0.85]], "Fe": [[8.34, 2.57, 6.31], [3.5, 6.8, 3.29], [7.65, 4.83, 9.45], [7.71, 4.8, 6.91], [5.67, 0.03, 7.43], [1.65, 5.43, 7.51], [6.26, 2.8, 7.65], [6.21, 6.39, 6.14], [6.92, 4.79, 2.08], [5.31, 7.9, 4.43], [9.95, 1.0, 0.2], [0.23, 2.05, 5.15], [8.72, 3.23, 0.96], [3.01, 7.91, 5.54], [2.02, 5.6, 4.77], [10.03, 5.95, 3.57], [4.42, 1.49, 8.77], [7.9, 6.01, 4.54], [3.94, 5.79, 6.15], [4.95, 1.74, 3.66], [5.07, 5.15, 0.59], [2.96, 2.09, 2.34], [8.1, 1.46, 3.96], [8.31, 2.47, 8.85], [10.01, 4.61, 5.59], [7.21, 7.46, 8.22], [1.48, 5.87, 1.85], [3.53, 3.12, 0.09], [0.39, 7.04, 5.85], [6.83, 6.94, 0.4], [0.06, 1.18, 7.55], [5.13, 7.97, 1.82], [10.1, 7.85, 2.06], [4.53, 9.96, 5.24], [7.54, 0.82, 0.63], [1.34, 3.67, 3.61], [2.0, 1.8, 8.74], [7.03, 8.71, 5.91], [6.47, 1.17, 5.55], [4.31, 7.39, 9.72], [6.82, 2.4, 2.3], [2.61, 5.56, 9.84], [9.13, 8.43, 4.41], [9.4, 8.5, 7.38], [10.12, 1.94, 2.6], [5.5, 5.67, 3.81], [0.86, 9.57, 8.92], [2.69, 0.29, 6.84], [3.78, 3.77, 4.57], [5.92, 9.27, 9.72], [3.77, 3.98, 8.0], [4.35, 2.2, 6.28], [1.16, 10.04, 2.91], [10.06, 3.68, 7.69], [2.33, 8.16, 1.15], [0.62, 7.29, 9.79], [0.06, 4.88, 9.93], [2.05, 7.76, 7.81], [3.68, 9.65, 2.89], [0.78, 9.56, 5.69], [1.35, 3.2, 0.95], [8.77, 3.8, 3.57], [8.71, 8.65, 0.08], [6.53, 3.64, 4.88], [8.82, 9.9, 2.29], [9.5, 6.09, 7.85], [7.53, 7.57, 2.74], [3.42, 4.53, 2.28], [8.06, 0.05, 8.38], [8.9, 5.93, 1.44], [4.71, 8.01, 7.3], [3.41, 9.55, 8.93], [6.16, 3.04, 10.12], [6.39, 9.9, 3.2], [8.67, 0.23, 5.94], [1.48, 7.88, 3.76], [5.54, 5.54, 8.39], [2.32, 0.5, 0.65], [2.01, 3.21, 6.38], [4.98, 0.94, 0.99], [2.58, 1.47, 4.59]]}}, "density": {"method": "The volume that VASP's r²SCAN gave after the learned potential's quench.", "known_error": "Against 31 measured amorphous metals it was 3% high on average, and its root-mean-square error in a change was 9%.", "g_per_cm3": 7.41}}